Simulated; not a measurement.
{"formula": "CsFe2Cl6", "space_group": "C2", "property": "magnetic ordering temperature, exchange couplings and magnons", "method": {"name": "r²SCAN+U+rVV10 (U = 2.5 eV on Fe) fit to collinear orders' energies, with a classical Monte Carlo", "program": "The DFT code and UppASD 6.0.2", "known_error": "On oxides and fluorides with a U it was mostly too low, and came within a quarter of the measured ordering temperature for 7 of 9 in our first test but only 1 of 11 in a second, where it gave 0.1 to 2 times the measured one, and it was far too high for a ferromagnetic iodide."}, "notes": ["The couplings are from the energies of collinear orders, with the relaxed crystal held. 12 runs were made, in cells of up to 72 atoms. The k-meshes have 4 to 8 points.", "The magnons are from linear spin-wave theory without anisotropy.", "The Curie–Weiss temperature is much rougher than an ordering temperature, and can have the wrong sign where couplings compete.", "A coupling's neighbours are the number of such pairs that an atom of its first site has, on average.", "With a U the couplings and magnons may still be too strong. Classical spins order too low, which can hide that in the temperature.", "An element's sites are numbered as they come in the structure.", "The remaining notes are on the crystal's structure and ground state.", "In our tests on five chlorides and bromides, the gap in r²SCAN with a U was up to 1.5 eV too narrow.", "r²SCAN+U+rVV10 can choose the wrong magnetic order, or give one to a crystal that really has none.", "With a U, an order of the d orbitals can distort a crystal far more than it really does."], "caution": "Some of these results are doubtful; see the notes after them.", "values": {"neel_temperature_K": 18, "mean_field_temperature_K": 67, "curie_weiss_temperature_K": -61, "model_keeps_the_order": true, "magnon_bandwidth_meV": 8.8, "fastest_magnon_speed_km_per_s": 3.0, "slowest_magnon_speed_km_per_s": 0.83, "mean_spins_with_what_they_induce_μB": {"Fe2": 4.0, "Fe1": 5.0}, "chief_couplings": [{"pair": "Fe2–Fe1", "distance_Å": 3.75, "neighbours": 1, "spins": "opposed", "J_meV": -3.6}, {"pair": "Fe2–Fe1", "distance_Å": 3.91, "neighbours": 1, "spins": "opposed", "J_meV": -11.1}, {"pair": "Fe2–Fe1", "distance_Å": 5.45, "neighbours": 1, "spins": "parallel", "J_meV": -0.06}, {"pair": "Fe2–Fe1", "distance_Å": 5.8, "neighbours": 1, "spins": "opposed", "J_meV": -0.31}, {"pair": "Fe1–Fe1", "distance_Å": 5.11, "neighbours": 1, "spins": "opposed", "J_meV": -1.8}, {"pair": "Fe2–Fe2", "distance_Å": 5.34, "neighbours": 1, "spins": "opposed", "J_meV": -1.3}, {"pair": "Fe2–Fe2", "distance_Å": 6.1, "neighbours": 2, "spins": "parallel", "J_meV": 0.7}]}, "structure": {"cell": {"a": 12.925, "b": 14.975, "c": 6.102, "beta": 99.41}, "sites": [["Cs", "2a", 0, 0, 0], ["Cs", "2b", 0, 0.2713, 0.5], ["Fe", "4c", 0.1861, 0.7081, 0.9089], ["Fe", "4c", 0.1926, 0.5539, 0.3946], ["Cl", "4c", 0.1052, 0.4389, 0.2337], ["Cl", "4c", 0.1184, 0.8266, 0.7382], ["Cl", "4c", 0.1277, 0.5808, 0.7402], ["Cl", "4c", 0.1318, 0.0614, 0.5373], ["Cl", "4c", 0.1346, 0.6996, 0.2424], ["Cl", "4c", 0.1412, 0.2097, 0.0436]], "relaxed_in": "r²SCAN+U+rVV10 (U = 2.5 eV on Fe)", "starting_structure": "a calculated one from the Alexandria database"}, "ground_state": {"method": "r²SCAN+U+rVV10", "program": "dft", "energy_above_hull_meV_per_atom": 105, "magnetic_order": "antiferromagnetic"}, "notes_on_the_results": {"notes": ["They are fitted to E = −Σ J e·e over pairs of unit vectors, so a positive J favours parallel spins. There are 7 couplings, out to 6.1 Å, which take in those of longer bonds. The fit has no separate term for one bond within that reach, at 6.10 Å, so its coupling is either missing or taken in by others. The fit misses the energies by 0.02 meV per spin, where those energies span 17 meV per spin.", "All of one atom's couplings add up to: Fe2 +17.7, Fe1 +16.8 meV. In such a sum each counts as positive where it favours this order. In the model, parallel spins lie 17 meV per spin above this order, with the structure held.", "In the model this order is stable against every small turn, so no spiral, canting or other order lies lower.", "In one direction its order has next to no stiffness, since its layers or chains are hardly coupled or since couplings cancel, and a lone layer or chain of such spins never quite orders. So the Monte Carlo's figure is only an estimate: the temperature at which the order spreads across the finite sample that was simulated, or across one of its layers. Whether and where the real crystal orders would depend on its anisotropy and on quantum fluctuations, which are left out.", "With the same couplings, quantum spins that all had one S would have mean-field and Curie–Weiss temperatures (S + 1)/S times as large as these classical ones. But the model's moments differ in size, and if the real spins do too, no such factor holds.", "The remaining notes are on the crystal's structure and ground state.", "The crystal's relaxation began in space group C2/c with 18 atoms in the primitive cell, and didn't keep that symmetry."]}, "run_times": {"this_property": ["r²SCAN+U+rVV10 single point, 12 runs (spin-polarised): from 18 s (36 atoms, 8 k-points) to 1.8 min (72 atoms, 4 k-points) on 16 vCPUs (Intel Xeon), summing to 9.8 min.", "UppASD, classical Heisenberg Monte Carlo temperature scan with the model's ground state and spin waves (8 spins and 24 couplings per cell, supercells of some thousands of spins): 17 s on 16 vCPUs (Intel Xeon).", "Together these used 2.7 vCPU-hours."]}}